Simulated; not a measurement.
{"material": "amorphous As₄₀S₃₅Te₂₅", "nominal_atomic_percent": {"As": 40.0, "S": 35.0, "Te": 25.0}, "how_its_cells_were_made": "A learned potential (a NEP) cooled 6 melts of about 100 atoms (starting temperature 1200 K) at 0.7 K/ps, under 0.3 GPa, and another, PET-MAD, annealed them. VASP, in r²SCAN+rVV10 without spin, then relaxed each glass's atoms and volume at 0 K. The melts were cooled under a load, which was chosen to bring six trial glasses near their measured densities. So fast a quench leaves more disorder than a real glass has, and the composition may really crystallise or unmix.", "cell": "Number 1 of 5. One cell's values scatter about the glass's.", "atoms_in_the_cell": {"As": 40, "S": 35, "Te": 25}, "structure": {"method": "A learned potential's quench, last relaxed in r²SCAN+rVV10 by our DFT code.", "cubic_cell_side_angstrom": 14.32, "positions_angstrom": {"As": [[13.08, 8.63, 1.52], [10.25, 3.76, 3.79], [9.16, 3.14, 14.19], [13.22, 9.46, 11.69], [9.34, 13.08, 8.76], [13.42, 1.69, 4.0], [10.54, 8.47, 9.97], [4.95, 4.01, 14.27], [14.12, 13.56, 13.19], [11.79, 2.9, 5.52], [8.37, 9.59, 9.47], [7.79, 2.86, 11.09], [2.19, 10.62, 10.45], [1.31, 10.84, 3.58], [5.46, 7.45, 4.83], [12.8, 0.19, 6.88], [8.63, 10.25, 0.65], [5.58, 1.94, 3.24], [12.62, 2.3, 0.41], [13.81, 4.12, 12.11], [6.97, 13.33, 2.02], [5.98, 7.53, 9.72], [3.91, 13.82, 10.02], [1.71, 6.39, 10.14], [2.14, 14.08, 2.82], [10.1, 5.46, 11.73], [6.31, 7.24, 13.63], [7.23, 10.65, 12.81], [0.33, 3.33, 7.01], [12.93, 8.21, 5.02], [13.64, 8.31, 8.4], [8.54, 13.03, 3.94], [7.43, 10.78, 4.19], [5.33, 9.95, 7.06], [7.19, 13.97, 11.47], [1.6, 2.93, 14.28], [5.89, 4.86, 7.13], [12.17, 0.44, 10.87], [6.5, 6.91, 1.78], [13.65, 3.54, 2.37]], "S": [[9.76, 7.69, 11.98], [1.12, 13.0, 4.51], [10.33, 5.13, 14.02], [7.65, 7.82, 8.2], [10.77, 0.95, 6.11], [4.64, 5.4, 5.31], [4.54, 7.45, 2.74], [8.95, 11.02, 7.78], [0.03, 0.71, 11.42], [3.04, 4.08, 1.22], [7.88, 5.09, 11.39], [4.8, 9.43, 9.21], [13.7, 0.38, 0.86], [9.72, 2.26, 12.17], [3.87, 8.76, 5.81], [1.74, 3.87, 12.22], [12.02, 4.97, 2.92], [6.08, 13.17, 9.66], [1.83, 11.48, 8.36], [4.58, 5.91, 13.12], [4.76, 5.81, 8.86], [1.58, 7.88, 8.5], [6.88, 10.18, 2.11], [0.04, 11.28, 10.88], [7.02, 1.24, 1.6], [0.99, 2.08, 5.24], [12.95, 6.79, 6.94], [11.88, 13.37, 12.6], [10.52, 1.88, 1.18], [6.37, 12.7, 13.17], [6.45, 4.68, 1.5], [11.23, 10.4, 10.87], [13.37, 1.85, 8.28], [9.09, 12.7, 10.98], [3.31, 12.28, 11.57]], "Te": [[4.51, 1.43, 11.83], [9.83, 7.6, 2.93], [2.35, 11.8, 1.42], [12.09, 12.82, 8.84], [8.84, 2.31, 8.7], [7.36, 2.1, 5.26], [7.24, 13.84, 6.21], [2.81, 0.61, 13.82], [10.22, 4.57, 7.99], [4.96, 9.45, 13.4], [4.64, 2.49, 7.21], [13.53, 6.3, 13.59], [9.71, 9.54, 4.78], [12.75, 10.51, 14.08], [13.64, 10.2, 6.54], [13.66, 5.32, 9.79], [12.97, 10.69, 3.2], [2.39, 2.95, 8.67], [3.87, 12.14, 7.26], [4.51, 14.03, 4.07], [9.38, 12.72, 0.99], [1.38, 7.7, 12.58], [0.84, 7.01, 4.26], [9.43, 5.73, 5.4], [1.4, 8.26, 1.85]]}}, "density": {"method": "The volume that VASP's r²SCAN+rVV10 gave after the learned potential's quench.", "known_error": "It was about 4% under the measured density in 32 chalcogenide glasses and films.", "g_per_cm3": 4.13}, "thermal_conductivity": {"method": "Calculated by the harmonic theory of Allen and Feldman, in r²SCAN+rVV10 without spin, by our plane-wave PAW DFT code. That relaxed the cell's atoms again at its volume, to 0.003 eV/Å, and found its force constants by perturbation theory, at 300 eV and Γ. They were interpolated to 4×4×4 wavevectors, with the long-ranged forces of the Born charges. A mode's diffusivity sums its couplings to the others by the heat flux, and we gave that sum's delta function a Gaussian's standard deviation of 0.45 meV, which is four spacings of the lower half of the modes. The modes have Bose–Einstein statistics, and the structure is frozen at every temperature. Anharmonicity, the long free paths of sound waves, any electrons' heat and a film's interfaces are left out.", "known_error": "It usually reads low, and it failed its check on changes. For about 35 chalcogenide glasses and films at room temperature, it gave a median of about 0.75 of the measured value, and 0.6 to 1.15 for eight in ten. Most bulk selenides read about 0.7, as did Ge₂Sb₂Te₅, the best-measured film, while one laboratory's films and two Te-rich glasses mostly read high. It followed the changes among bulk Ge–Ga–Se glasses, but among like tellurides it did worse than assuming none. Other temperatures are unchecked, and many such glasses soften or crystallise below 600 K.", "at_300_k_w_per_m_k": 0.143, "along_x_y_and_z_at_300_k_w_per_m_k": [0.132, 0.142, 0.155], "by_temperature_w_per_m_k": {"100 K": 0.128, "150 K": 0.136, "200 K": 0.14, "250 K": 0.142, "300 K": 0.143, "400 K": 0.144, "500 K": 0.145, "600 K": 0.145}}, "dielectric_response": {"method": "Perturbation theory in r²SCAN+rVV10 by our DFT code, on one shifted k-point, with the ions' part from the harmonic modes at Γ. One soft mode can dominate that part in a cell.", "known_error": "These weren't checked against measurements, and defect levels in a quenched cell's gap can inflate them. In 99 chalcogenide cells the electronic constant was a median 6% above that of a method in VASP, and the static one 9%. In this cell, the program warned that the k-points may be too few for this response.", "electronic_dielectric_constant": 9.63, "static_dielectric_constant": 13.8, "mean_born_charges_e": {"As": 1.63, "S": -1.47, "Te": -0.55}}, "notes_on_the_results": {"remarks": ["One melt gave no relaxation. The relaxation stalled."]}, "run_times": ["r²SCAN+rVV10 relaxation, perturbation theory with a field and Allen–Feldman sums in our DFT code (100 atoms): 787 s on 16 vCPUs (AMD EPYC)."]}